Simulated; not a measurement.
{"formula": "FeIrAs4", "space_group": "P2/m", "property": "Bader charges", "method": {"name": "r²SCAN, with Bader's analysis of the density", "program": "our DFT code", "known_error": "In our tests on over 100 crystals, our DFT code's and VASP's mean charges of an element differed by 0.01 e in the median, and by about 0.3 e at most, in perchlorates, where our DFT code's match a calculation with all the electrons."}, "notes": ["Sites are numbered by element in the order of the structure's list, and are given only where an element's atoms differ by 0.05 e or more.", "A Bader charge is not an oxidation state: in a salt it's usually smaller, and in an alloy it also counts how the atoms share the space.", "Our own script averages the atoms' charges, and gives any maximum of the density on a bond between two like atoms of a non-metal or metalloid to those atoms.", "Electrons between the atoms, as in an electride, count as an atom's unless the density has a maximum there.", "The values leave out spin–orbit coupling.", "The remaining notes are on the crystal's structure and ground state.", "r²SCAN puts the magnetic metals Cr, Fe and Co too low in energy beside many of their compounds, so one that has been made can seem unstable, most of all where that element is among its competing phases.", "r²SCAN can give a metal moments that are too large, or that the real one lacks, and can choose the wrong order."], "caution": "The crystal's structure or ground state is in some doubt; see the notes after the results.", "values": {"mean_charges_e": {"Fe": 0.33, "Ir": -0.25, "As": -0.02}, "charges_of_unlike_sites_e": {"As1": 0.05, "As2": -0.09}, "mean_basin_volumes_Å3": {"Fe": 10.9, "Ir": 17.8, "As": 17.5}}, "structure": {"cell": {"a": 5.251, "b": 3.098, "c": 6.053, "beta": 89.97}, "sites": [["Fe", "1a", 0, 0, 0], ["Ir", "1h", 0.5, 0.5, 0.5], ["As", "2m", 0.1677, 0, 0.6434], ["As", "2n", 0.312, 0.5, 0.1244]], "relaxed_in": "r²SCAN", "starting_structure": "a calculated one, made by putting other elements into a structure from the Materials Project or the Crystallography Open Database and relaxing it with the learned potential PET-OMat"}, "ground_state": {"method": "r²SCAN", "program": "our DFT code", "energy_above_hull_meV_per_atom": 68, "magnetic_order": "antiferromagnetic", "kind_of_order_is_decided_in_this_method": false}, "notes_on_the_results": {"notes": ["The remaining notes are on the crystal's structure and ground state.", "The magnetic order is undecided, since the lowest states are too close to rank with confidence."]}, "run_times": {"this_property": ["Our DFT code, r²SCAN single point with Bader charges (12 atoms, 432 k-points, spin-polarised): 56 s on 16 vCPUs (AMD EPYC)."]}}